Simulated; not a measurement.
{"what": "the S 2p, Al 2p and O 1s XPS lines at a defect", "defect": "a vacancy of O", "passivant": "S", "place": "5.1 Å into the amorphous Al₂O₃ from interface 1, amorphous InGaZnO₄ under amorphous Al₂O₃", "stack": "amorphous Al₂O₃ on amorphous InGaZnO₄", "series": ["XPS lines: the passivants of one O vacancy (at O79, a vacancy of O) in a stack of amorphous Al₂O₃ on amorphous InGaZnO₄, by the passivant"], "model": "The clean cell has 270 atoms and is 11.0 × 11.0 Å in the plane. It repeats 14 Å of amorphous InGaZnO₄ and 11 Å of amorphous Al₂O₃, with no vacuum. The periodic stack has 14 Å of amorphous InGaZnO₄ and 11 Å of amorphous Al₂O₃, with two abrupt interfaces and no hydrogen. Both glasses were melted and quenched together, with walls to keep their cations from mixing, on the learned potential NEP89, and then annealed on the learned potential PET-MAD, while a restraint kept the layers from polarising along the normal. This one was chosen from 8 that r²SCAN relaxed, by their energies, gaps, built-in fields and odd coordinations. r²SCAN aged it by keeping whichever of 630 local disturbances lowered it, and relaxed its atoms and its period at a fixed area. The disorder of so small a cell leaves a built-in field of about 0.4 V/nm in the amorphous InGaZnO₄, in r²SCAN. It is one model of many possible local structures.", "method": "XPS binding energies by ΔSCF in VASP 6.6.1, with plane waves to 420 eV and PAW potentials, in the screened hybrid HSE06, the meta-GGA r²SCAN and the GGA PBEsol, each self-consistent. A binding energy is the total energy with one core electron taken from one atom, less the ground state's, with the atoms held. The valence electrons relax about the hole. The hole is spherical and has no spin, and the other core electrons are frozen, so there are no multiplets, spin–orbit splittings, satellites or widths. The structures were relaxed beforehand in our DFT code's HSE06. The runs have the one k-point (¼, ¼, ¼). The electron leaves the cell, and the hole's periodic images are removed by this study's own solution of Komsa and Pasquarello's model, with the layers' calculated optical permittivities. That leaves a lone hole at its nearest interface, with the thick layer on each side going on for ever, and with any layer of under 8.5 Å between them as it is. No layer has free carriers. The defect has the lowest form that a search found near its site, from starts that were built by rule or proposed by learned potentials. It's named as it was built, and its bonds show what it became. Only a few of the added and near atoms have a hole. Most near ones were picked for a bond to an added atom or for the largest change of their potential in our DFT code, so they aren't typical. Each charge has the spin that a search for lower electronic states found in our DFT code, and keeps it with the hole. Of the charges that stayed at the defect, those given are up to three that HSE06 has lowest as the Fermi level crosses the upper half of the gap of amorphous InGaZnO₄, with the one at its top, and the neutral one of a bare O vacancy. None under −4 was tried, and those over +4 only for some impurities and added protons. The defect's own images are removed by that model too, with static permittivities, and its cell is lined up with the clean stack at the far atoms. The PAW files are Al_GW, Ga_d, In_d, O, S_GW and Zn. VASP's warning from BRMIX comes once, as a charged cell's run starts from neutral atoms' densities, and is harmless there. Where mixing didn't settle, a run went on by direct minimisation, and any error from FEXCP is that first try's.", "known_errors": "Against measurements, this study's HSE06 values (r²SCAN's at metals) were off on average by 0.32 eV (28.4%) in 55 shifts of atoms at interfaces or defects (with the right sign in 50 of the 51 of 0.3 eV or more), 0.33 eV (12.1%) in 16 shifts between layers (with the right sign in 16 of the 16 of 0.3 eV or more) and 0.42 eV (42% of a typical shift of 1 eV) in 38 lines counted from another element's or from a metal's Fermi level. Our marks are 25% with nine right signs in ten for each of the first two groups, and 0.5 eV for the third. By those, the first misses. Without GeO₂'s values, whose miss led us to change Ge's PAW file, the first group was 0.29 eV (26.6%) off, and the first misses. 49 more measured values have no calculated one. A measured peak's assignment to a bonding is itself often inferred, and some were measured on another shell, as Ga's and Ge's 3d. Of the shifts in the first two groups, O's 12 were 0.50 eV (32.1%) off. As a test of the frozen core, HSE06's shifts between gas molecules were set against all-electron ΔSCF in PySCF: S 2p was, on average over 2 shifts, 0.52 eV (7%) too large; Al 2p was, on average over 2 shifts, 0.15 eV (12%) off; O 1s was, on average over 15 shifts, 0.02 eV (1%) off. In r²SCAN, a cell of twice the area moved six shifts in three clean stacks by up to 0.04 eV (4% of a shift of 1 eV), and a 4 × 4 mesh of k-points by up to 0.01. A shift between two layers includes this model's interface dipole. Its error can only be judged from the band offsets, which have the functional's own error too. In our DFT code's HSE06 its barrier for holes from amorphous InGaZnO₄ into amorphous Al₂O₃, as a mean over its interfaces, is 1.21 eV (127%) under one laboratory's measurement, and has the opposite sign, so which side's band edge is the higher is probably wrong here. Over this study's defects the size checks average 0.02, 0.03 and 0.07 eV at charges 0, ±1 and ±2 (about 9, 3 and 6% of the initial-state changes), though far-reaching forms have none. At ±3 and ±4, where few have one, the correction for the defect's images averages 0.4 eV (25%). No higher charge has one, so those are the least sure. ", "notes": ["With the defect in charge +4, the vacancy has moved or spread from the site that is named; S271 lies 1.7 Å from the site of O79, on which it was put; O71 has moved onto the site of O79; 19 bonds beyond the defect's own atoms have formed or broken, so the changes include a rearrangement of the stack.", "With the defect in charge +2, 4 bonds beyond the defect's own atoms have formed or broken, so the changes include a rearrangement of the stack.", "No value is given where a run didn't converge or gave no result. That is so in HSE06 for S271 in charge +4.", "No value is given where the hole pulls an empty level under the filled ones, and draws electrons into it, which sudden photoemission need not do. That is so in r²SCAN and PBEsol for S271 in charge +4.", "A hole and its periodic images can pull an empty level under the filled ones, and the lowest state then has electrons in that level, which sudden photoemission need not put there. Where that happened or was likely, or the run didn't settle, the value is instead that of the state which direct minimisation reaches from the ground state's orbitals, with no empty bands, of which VASP warns. That is so in r²SCAN for O205 in charge +4, and in r²SCAN and PBEsol for S271 in charge +2.", "No value is given where the far atoms' levels don't move as a lone hole would move them, so that its images can't be removed. That is so in PBEsol for O205 in charge +4."], "conventions": "A shift is positive where the binding energy is higher, and counts from a layer's mean line in the clean stack: Al 2p and O 1s from that of the amorphous Al₂O₃ and O 1s from that of the amorphous InGaZnO₄. A mean line is that of the layer's regular inner atoms, with their mean initial state and the mean screening of up to three of them. A shift's initial-state part is that of the core's Kohn–Sham level in the ground state, and its final-state part is the rest, which comes from how the hole is screened. Where both layers have an element, each atom's shift counts from the layer in which it lies. No shift between the two layers is given, since this model's interface dipole is probably far from a real stack's. Each binding energy is calculated as a difference from the same line in a gas, and put on an absolute scale by the measured S 2p₃/₂ at 170.2 eV in H₂S (as given in Jolly, Lawrence Berkeley Laboratory report LBL-2565, 1974), Al 2p at 79.33 eV in Al(C₅H₇O₂)₃ (as given in Schaaf, Lawrence Berkeley Laboratory preprint LBL-4176, 1975, on an old scale that is probably about 0.2 eV low) and O 1s at 539.9 eV in H₂O (as given in Huang, J. Chem. Theory Comput., 20, 7990, 2024). A shift uses no measured value. The valence edge of amorphous InGaZnO₄ is its bulk's, at the layer's middle in the clean stack, in each functional's own bands, and a crystal's includes spin–orbit coupling. Its distance from this cell's last filled level is our DFT code's, with r²SCAN's for PBEsol. A measurement from the Fermi level is higher by that level's height over the edge. An IAO charge is an atom's charge in our DFT code's intrinsic atomic orbitals, in HSE06, without the hole. Atoms keep their numbers in the clean stack. A depth counts from the plane that divides two layers, which an interface's own atoms can lie on either side of. Interface 1 is amorphous InGaZnO₄ under amorphous Al₂O₃. Interface 2 is amorphous InGaZnO₄ over amorphous Al₂O₃. Added atoms follow the last. A change is an atom's binding energy with the defect, less its own in the clean stack. Places in Å count from the defect's centre, with z across the layers. In the model of the images the defect is three Gaussian charges of either sign, at that centre and 4 Å above and below it, which add up to its own and are fitted to the far atoms' levels.", "mean_lines_of_the_clean_stack": [{"line": "O 1s", "layer": "amorphous InGaZnO₄", "inner_atoms": 45, "of_which_a_hole_counts_in_the_mean": 3, "shift_eV": "the zero", "O 1s binding energy from the valence edge of amorphous InGaZnO₄, eV": {"HSE06": 527.74, "r²SCAN": 528.57, "PBEsol": 528.93}, "standard_deviation_of_their_initial_state_shifts_in_PBEsol_eV": 0.34, "slope_of_the_layer's_initial_state_shifts_along_z_in_PBEsol_eV_per_nm": -0.08, "part of the line that is screening by the other layers, in the continuum model, eV": 0.02}, {"line": "Al 2p", "layer": "amorphous Al₂O₃", "inner_atoms": 25, "of_which_a_hole_counts_in_the_mean": 3, "shift_eV": "the zero", "Al 2p binding energy on a scale that puts the mean O 1s line of the amorphous Al₂O₃ at 531 eV, eV": {"HSE06": 74.56, "r²SCAN": 74.51, "PBEsol": 74.42}, "standard_deviation_of_their_initial_state_shifts_in_PBEsol_eV": 0.38, "slope_of_the_layer's_initial_state_shifts_along_z_in_PBEsol_eV_per_nm": 0.22, "part of the line that is screening by the other layers, in the continuum model, eV": -0.04}, {"line": "O 1s", "layer": "amorphous Al₂O₃", "inner_atoms": 40, "of_which_a_hole_counts_in_the_mean": 3, "shift_eV": "the zero", "standard_deviation_of_their_initial_state_shifts_in_PBEsol_eV": 0.42, "slope_of_the_layer's_initial_state_shifts_along_z_in_PBEsol_eV_per_nm": 0.22, "part of the line that is screening by the other layers, in the continuum model, eV": -0.05}], "the_same_atoms_in_the_clean_stack": [{"atom": "Al154", "place": "3.4 Å into the amorphous Al₂O₃ from interface 1", "bonds_angstrom": {"O205": 1.748, "O215": 1.765, "O79": 1.769, "O210": 1.885, "O98": 2.178}, "iao_charge": 1.32, "Al 2p shift, eV": {"HSE06": 0.14, "r²SCAN": 0.13, "PBEsol": 0.12}, "parts_of_PBEsol's_shift_eV": {"initial_state": 0.12, "final_state": 0.0}}, {"atom": "O205", "place": "3.0 Å into the amorphous Al₂O₃ from interface 1", "bonds_angstrom": {"Al183": 1.747, "Al154": 1.748, "Al171": 1.999}, "bond_angles_degrees": [97, 123, 135], "iao_charge": -0.9, "O 1s shift, eV": {"HSE06": -0.16, "r²SCAN": -0.15, "PBEsol": -0.17}, "parts_of_PBEsol's_shift_eV": {"initial_state": -0.22, "final_state": 0.05}}], "with_the_defect": [{"charge": "+4", "net_spin_moment_mu_B": 0, "place": "5.3 Å into the amorphous Al₂O₃ from interface 1", "new_bonds_angstrom": {"Ga6–O258": 2.24, "Ga9–O96": 2.12, "O71–Al154": 1.92, "O71–S271": 1.64, "O73–Al151": 1.95, "O82–Al176": 2.14, "O139–Al141": 1.91, "Al156–S271": 2.37, "Al161–O219": 2.15, "Al192–O216": 1.81, "O205–S271": 1.62}, "broken_bonds_angstrom": {"Ga9–O89": 2.55, "Ga9–O97": 2.4, "O71–Al145": 3.47, "O71–Al159": 3.6, "O82–Al149": 2.73, "O98–Al192": 2.61, "Al141–O219": 4.11, "Al150–O219": 4.07, "Al151–O233": 2.42, "Al171–O205": 3.08, "Al192–O260": 2.34}, "atoms_with_a_hole": [{"atom": "S271", "which": "added", "place": "5.3 Å into the amorphous Al₂O₃ from interface 1", "bonds_angstrom": {"O205": 1.624, "O71": 1.641, "Al156": 2.365}, "bond_angles_degrees": [90, 90, 107], "iao_charge": 0.96}, {"atom": "Al154", "which": "2.5 Å from the defect's centre", "place": "3.3 Å into the amorphous Al₂O₃ from interface 1", "bonds_angstrom": {"O215": 1.715, "O98": 1.796, "O210": 1.832, "O71": 1.92, "O205": 1.954}, "iao_charge": 1.31, "Al 2p shift, eV": {"HSE06": 2.3, "r²SCAN": 2.27, "PBEsol": 2.13}, "parts_of_PBEsol's_shift_eV": {"initial_state": 2.17, "final_state": -0.04}, "change_eV": {"HSE06": 2.16, "r²SCAN": 2.13, "PBEsol": 2.01}, "parts_of_PBEsol's_change_eV": {"initial_state": 2.05, "final_state": -0.04}}, {"atom": "O205", "which": "bonded to the added S", "place": "3.8 Å into the amorphous Al₂O₃ from interface 1", "bonds_angstrom": {"S271": 1.624, "Al183": 1.815, "Al154": 1.954}, "bond_angles_degrees": [90, 110, 158], "iao_charge": -0.73, "O 1s shift, eV": {"HSE06": 3.71, "r²SCAN": 3.64}, "change_eV": {"HSE06": 3.87, "r²SCAN": 3.79}}], "near_atoms_angstrom": {"S271": [0.0, 0.0, 0.0], "O205": [-0.39, -0.55, -1.48], "O71": [-1.17, 1.14, -0.1], "Al156": [1.64, 1.68, -0.29], "Al154": [-0.93, 1.25, -2.01], "O228": [2.42, 0.23, -1.06], "O219": [-2.32, -0.67, 1.21], "O212": [1.71, 1.47, 1.49], "Al183": [-0.34, -2.36, -1.49], "O220": [1.23, -2.52, -0.73], "O210": [0.83, 1.65, -2.33], "Al161": [-2.14, 1.45, 1.47], "O251": [0.3, -0.72, 2.88], "Al159": [-1.33, -1.27, 2.56], "Al165": [0.81, 1.16, 3.03], "O199": [-1.71, -2.85, -0.41], "Al188": [2.86, -1.51, -0.96]}, "PBEsol's initial-state changes of the near atoms' lines, with no hole, eV": {"O205 1s": 4.0, "O71 1s": 3.64, "Al156 2p": 1.04, "Al154 2p": 2.05, "O228 1s": 1.1, "O219 1s": 1.92, "O212 1s": 1.42, "Al183 2p": 2.08, "O220 1s": 1.49, "O210 1s": 1.66, "Al161 2p": 1.7, "O251 1s": 1.38, "Al159 2p": 1.07, "Al165 2p": 1.11, "O199 1s": 2.06, "Al188 2p": 1.25}}, {"charge": "+2", "net_spin_moment_mu_B": 0, "Fermi levels at which our DFT code's HSE06 has it lowest of the charges that stayed at the defect, in eV over the valence edge of amorphous InGaZnO₄ where that layer comes nearest, in a gap of 2.62 eV": [1.91], "place": "5.6 Å into the amorphous Al₂O₃ from interface 1", "new_bonds_angstrom": {"O71–S271": 1.64, "O73–Al161": 1.92, "O82–Al176": 2.06, "Al154–S271": 2.35, "Al161–S271": 2.45}, "broken_bonds_angstrom": {"O71–Al161": 3.28, "O82–Al149": 2.66}, "atoms_with_a_hole": [{"atom": "S271", "which": "added", "place": "5.6 Å into the amorphous Al₂O₃ from interface 1", "bonds_angstrom": {"O71": 1.644, "Al154": 2.349, "Al161": 2.45}, "bond_angles_degrees": [105, 109, 138], "iao_charge": 0.23, "S 2p₃/₂ binding energy on a scale that puts the mean O 1s line of the amorphous Al₂O₃ at 531 eV, eV": {"HSE06": 164.67, "r²SCAN": 164.5, "PBEsol": 164.35}}, {"atom": "Al154", "which": "bonded to the added S", "place": "3.3 Å into the amorphous Al₂O₃ from interface 1", "bonds_angstrom": {"O215": 1.741, "O205": 1.75, "O210": 1.866, "O98": 2.147, "S271": 2.349}, "iao_charge": 1.17, "Al 2p shift, eV": {"HSE06": 0.95, "r²SCAN": 0.89, "PBEsol": 0.82}, "parts_of_PBEsol's_shift_eV": {"initial_state": 1.11, "final_state": -0.29}, "change_eV": {"HSE06": 0.81, "r²SCAN": 0.76, "PBEsol": 0.7}, "parts_of_PBEsol's_change_eV": {"initial_state": 0.99, "final_state": -0.29}}, {"atom": "O205", "which": "3.2 Å from the defect's centre", "place": "3.0 Å into the amorphous Al₂O₃ from interface 1", "bonds_angstrom": {"Al154": 1.75, "Al183": 1.753, "Al171": 2.012}, "bond_angles_degrees": [98, 120, 137], "iao_charge": -0.9, "O 1s shift, eV": {"HSE06": 0.38, "r²SCAN": 0.38, "PBEsol": 0.33}, "parts_of_PBEsol's_shift_eV": {"initial_state": 0.44, "final_state": -0.11}, "change_eV": {"HSE06": 0.55, "r²SCAN": 0.53, "PBEsol": 0.5}, "parts_of_PBEsol's_change_eV": {"initial_state": 0.65, "final_state": -0.15}}], "near_atoms_angstrom": {"S271": [0.0, 0.0, 0.0], "O71": [-0.48, -1.54, 0.34], "Al154": [0.38, 0.2, -2.31], "Al161": [-0.94, 1.36, 1.81], "O217": [-0.75, 2.57, 0.56], "Al156": [2.76, 0.9, -0.61], "O244": [0.44, 0.94, 2.82], "Al174": [0.39, 2.94, -0.73], "O205": [1.22, -1.31, -2.62], "O255": [-2.53, 0.5, 1.85], "Al159": [-0.13, -2.47, 2.0], "Al145": [-1.7, -2.69, -0.51], "O212": [2.96, 0.63, 1.14], "O98": [-0.21, 2.26, -2.35], "O251": [1.47, -1.68, 2.46], "O196": [2.04, 2.59, -0.45], "Al165": [2.06, 0.19, 2.62]}, "PBEsol's initial-state changes of the near atoms' lines, with no hole, eV": {"O71 1s": 2.48, "Al154 2p": 0.99, "Al161 2p": 0.5, "O217 1s": 1.15, "Al156 2p": 0.67, "O244 1s": 0.52, "Al174 2p": 0.73, "O205 1s": 0.65, "O255 1s": 1.1, "Al159 2p": 0.76, "Al145 2p": 0.71, "O212 1s": 0.66, "O98 1s": 0.79, "O251 1s": 0.59, "O196 1s": 1.12, "Al165 2p": 0.57}}, {"charge": "0", "net_spin_moment_mu_B": 0, "Fermi levels at which our DFT code's HSE06 has it lowest of the charges that stayed at the defect, in eV over the valence edge of amorphous InGaZnO₄ where that layer comes nearest, in a gap of 2.62 eV": [1.92, 2.62], "place": "5.3 Å into the amorphous Al₂O₃ from interface 1", "new_bonds_angstrom": {"Al154–S271": 2.16, "Al156–S271": 2.29, "Al161–S271": 2.29}, "atoms_with_a_hole": [{"atom": "S271", "which": "added", "place": "5.3 Å into the amorphous Al₂O₃ from interface 1", "bonds_angstrom": {"Al154": 2.161, "Al156": 2.285, "Al161": 2.292}, "bond_angles_degrees": [84, 124, 125], "iao_charge": -0.4, "S 2p₃/₂ binding energy on a scale that puts the mean O 1s line of the amorphous Al₂O₃ at 531 eV, eV": {"HSE06": 161.4, "r²SCAN": 161.31, "PBEsol": 161.39}}, {"atom": "Al154", "which": "bonded to the added S", "place": "3.1 Å into the amorphous Al₂O₃ from interface 1", "bonds_angstrom": {"O215": 1.759, "O205": 1.766, "O210": 1.868, "S271": 2.161, "O98": 2.194}, "iao_charge": 1.15, "Al 2p shift, eV": {"HSE06": -0.18, "r²SCAN": -0.18, "PBEsol": -0.2}, "parts_of_PBEsol's_shift_eV": {"initial_state": 0.1, "final_state": -0.3}, "change_eV": {"HSE06": -0.31, "r²SCAN": -0.31, "PBEsol": -0.32}, "parts_of_PBEsol's_change_eV": {"initial_state": -0.02, "final_state": -0.3}}, {"atom": "O205", "which": "2.9 Å from the defect's centre", "place": "2.7 Å into the amorphous Al₂O₃ from interface 1", "bonds_angstrom": {"Al154": 1.766, "Al183": 1.784, "Al171": 1.953}, "bond_angles_degrees": [95, 124, 126], "iao_charge": -0.91, "O 1s shift, eV": {"HSE06": -0.41, "r²SCAN": -0.4, "PBEsol": -0.41}, "parts_of_PBEsol's_shift_eV": {"initial_state": -0.26, "final_state": -0.15}, "change_eV": {"HSE06": -0.24, "r²SCAN": -0.25, "PBEsol": -0.24}, "parts_of_PBEsol's_change_eV": {"initial_state": -0.05, "final_state": -0.19}}], "near_atoms_angstrom": {"S271": [0.0, 0.0, 0.0], "Al154": [-0.16, 0.3, -2.13], "Al156": [2.03, 1.01, -0.25], "Al161": [-1.6, 0.64, 1.52], "O71": [-1.94, -1.22, 1.25], "O212": [2.29, 0.73, 1.53], "Al174": [-0.34, 2.84, -0.33], "O205": [0.65, -1.21, -2.56], "O217": [2.36, 0.86], "O210": [1.48, 1.17, -2.35], "O228": [2.86, -0.46, -1.03], "O196": [1.38, 2.75, -0.14], "O244": [-0.44, 0.9, 2.94], "Al165": [0.24, 2.91], "Al183": [0.37, -2.76, -1.72], "O98": [-0.88, 2.38, -2.08], "O251": [0.63, -1.62, 2.8]}, "PBEsol's initial-state changes of the near atoms' lines, with no hole, eV": {"Al154 2p": -0.02, "Al156 2p": -0.22, "Al161 2p": -0.09, "O71 1s": -0.27, "O212 1s": 0.03, "Al174 2p": 0.25, "O205 1s": -0.05, "O217 1s": 0.27, "O210 1s": -0.13, "O228 1s": 0.02, "O196 1s": 0.27, "O244 1s": 0.03, "Al165 2p": 0.16, "Al183 2p": 0.19, "O98 1s": 0.1, "O251 1s": 0.01}}], "agreement_of_the_functionals_on_the_changes": {"margin": 0.1, "all methods": {"on_each_atom's_sign": {"agree": 6, "disagree": 0}, "on_each_pair's_order": {"agree": 14, "disagree": 0, "too_close_to_tell": 1}}, "r²SCAN against HSE06": {"on_each_atom's_sign": {"agree": 6, "disagree": 0}, "on_each_pair's_order": {"agree": 14, "disagree": 0, "too_close_to_tell": 1}, "mean_difference": -0.0317, "mean_absolute_difference_as_percent_of_the_mean_size": 2.4, "mean_absolute_difference_in_changes_between_atoms_as_percent_of_their_mean_size": 1.9}, "PBEsol against HSE06": {"on_each_atom's_sign": {"agree": 5, "disagree": 0}, "on_each_pair's_order": {"agree": 9, "disagree": 0, "too_close_to_tell": 1}, "mean_difference": -0.064, "mean_absolute_difference_as_percent_of_the_mean_size": 7.9, "mean_absolute_difference_in_changes_between_atoms_as_percent_of_their_mean_size": 6.7}}, "median minutes for one hole on 32 CPUs, with each functional starting from the last one's orbitals": {"PBEsol": 7.4, "r²SCAN": 6.2, "HSE06": 64.0}, "run_times": ["single points of the ground state in VASP, in PBEsol, then r²SCAN, then HSE06, 4 runs (270 atoms): 3,979 to 7,020 s each on 32 vCPUs (AMD EPYC, Intel Xeon).", "single points with a core hole in VASP, in PBEsol, then r²SCAN, then HSE06, 20 runs (270 atoms): 2,880 to 8,145 s each on 32 vCPUs (AMD EPYC, Intel Xeon).", "single points with a core hole in VASP, in PBEsol, then r²SCAN, 2 runs (270 atoms): 1,997 to 2,206 s each on 32 vCPUs (AMD EPYC, Intel Xeon).", "single points with a core hole and no empty bands in VASP, from PBEsol's ground state, in PBEsol, then r²SCAN, 2 runs (270 atoms): 1,191 to 1,703 s each on 32 vCPUs (AMD EPYC)."]}